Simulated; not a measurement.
{"material": "amorphous SiO₂/largely crystalline HfO₂ with an oxide layer of Be, at 3.6×10¹⁴ cations/cm²", "family": "thinner and thicker dipole layers between amorphous silica and largely crystalline hafnia", "design": {"dopant": "Be", "codopant": null, "share": 50, "cations": 4}, "added_cations_1e14_per_cm2": {"Be": 3.63}, "method": "Learned potentials made this structure. NEP89 quenched the two films, and PET-MAD relaxed them, and then, with every mass set to 25 u, melted the middle of the stack at 5000 K, held it at 3200 K for 4.5 ps, cooled it to 1400 K in 9 ps and then to 100 K, and relaxed it. r²SCAN at 500 eV (PAW, Γ point, dipole correction) then relaxed it for up to 12 steps, towards 0.12 eV/Å. Atoms tagged 0 stayed where the potentials put them, and those tagged 2 moved as one body. The undoped stacks' and crystalline oxides' values were calculated beforehand in the DFT code, with the same PAW files. A threshold shift is the vacuum step of a blank, which is the same stack with a layer of HfO₂, less this stack's. The blank's layer has as many cations as this one. What HSE06 adds to the blank is taken from a blank with eight. No cell was tested for whether bonds still join the silica to the hafnia.", "check_against_measurements": "At this dose the method failed its check. With La, Al and Y, mean shifts from the blank were 0.165 V off, where predicting no shift gives 0.166, though the three came out in the measured order. From the stack with no layer, which wasn't the check's zero, they were 0.05 V off. The measured values were interpolated or scaled from other doses, and the other elements and quantities are unchecked at this one. No measured shift was compared for Be.", "limits": "There is no silicon channel, gate metal or fixed charge, and the layer was put at the interface by hand. The potentials have no explicit long-range electrostatics. PET-MAD's energies favour large dipoles more than r²SCAN's do, so it probably exaggerates differences between layers. The slab's free faces can set its gap. The melt's height is fixed by an assumed volume for each oxide, which the added thickness mostly repeats.", "note": "This is one small glass. Its step scatters from glass to glass by 0.6 to 1.2 V, depending on the layer, so only the mean of many is a prediction. A state's shares are as the DFT code divides it among the atoms, and another division would give other shares.", "zero_of_the_shifts": "The blank only adds HfO₂ to HfO₂, which should shift nothing, yet its vacuum step lies 0.21 ± 0.05 V from that of the stack with no layer, for an unknown cause. So the zero of these shifts is unsure by about that much, and those from the blank were mostly more negative than the measured ones.", "threshold_shift_of_all_cells_V": {"mean": 0.007, "standard_error": 0.064, "cells": 128, "mean_from_the_stack_with_no_layer": 0.22}, "r2SCAN": {"vacuum_step_hafnia_less_silica_eV": -1.634, "slab_gap_eV": 4.092, "highest_filled_state_shares": {"O": 0.95, "Si": 0.01, "Hf": 0.04, "Be": 0.01}, "lowest_empty_state_shares": {"O": 0.39, "Si": 0.0, "Hf": 0.61, "Be": 0.0}, "threshold_shift_V": 0.405, "largest_force_left_eV_per_angstrom": 0.106, "dopants": {"Be": {"effective_coordination_number": 3.31, "oxygen_bond_angstrom": 1.583, "share_of_its_oxygens_on_Si": 0.42, "share_of_its_oxygens_on_Hf": 0.67}}, "Si_O_Si_bridges": 42, "oxygens_on_one_Si": 12, "O_O_bonds": 0}, "structure_from_the_learned_potentials": {"cell_angstrom": [10.5, 10.5, 27.0], "elements": "O Si Si O O O Si O O O O Si O Si Si O Si Si O O O Si Si O O O O O O O O O Si O O O Si Si O O O Si O O O O Si O Si O Si O O O O Si O O Si Si O O Si Si O O Si O Si O O O Hf O O Hf O O Hf O O O Hf Hf Hf O O Hf O O Hf O O Hf O O O Hf O O O O O O Hf Hf O O O O O O O O O O O Hf Hf O O O O O O Hf Hf O O Hf O O Hf Hf Hf O O O O Hf O Hf Hf Hf Be O Be Be O O Be O", "tags": "11011110011110101111101110110111100101000000001100000110011111001001000012212211222112212211122211111112211121121222122111212212221122222111122111111111", "positions_angstrom": [[1.647, 2.674, 9.57], [2.192, 8.38, 9.248], [0.545, 3.571, 8.781], [0.583, 2.728, 11.946], [10.36, 4.547, 9.944], [8.364, 2.694, 11.666], [4.464, 3.523, 12.824], [4.433, 6.752, 5.194], [5.133, 9.379, 5.69], [8.54, 9.237, 10.314], [4.859, 5.503, 9.422], [9.555, 5.726, 10.77], [6.369, 0.8, 12.286], [8.955, 9.348, 6.83], [7.477, 8.416, 13.719], [5.259, 4.156, 5.25], [1.117, 7.728, 12.097], [6.303, 0.696, 10.716], [1.796, 0.884, 13.884], [7.507, 1.028, 9.689], [8.347, 5.2, 11.744], [8.358, 6.497, 8.084], [2.16, 10.36, 12.703], [5.969, 3.673, 12.177], [3.278, 3.112, 11.749], [4.256, 7.725, 7.631], [8.873, 6.606, 9.592], [2.103, 6.866, 13.052], [6.817, 6.023, 8.008], [7.343, 7.06, 14.811], [10.41, 6.694, 11.745], [7.092, 8.08, 12.228], [4.758, 10.265, 9.238], [9.848, 2.943, 7.807], [9.446, 10.3, 8.044], [3.677, 9.82, 12.925], [4.066, 5.213, 5.628], [1.97, 2.333, 11.151], [5.896, 3.523, 7.66], [5.955, 1.586, 5.735], [10.474, 4.151, 5.517], [6.244, 3.152, 6.114], [1.408, 8.662, 7.868], [2.59, 8.597, 5.627], [10.284, 9.016, 5.905], [8.441, 7.936, 7.404], [7.379, 3.929, 11.426], [9.954, 1.018, 10.353], [6.064, 0.06, 6.348], [7.864, 3.404, 5.928], [1.165, 8.214, 6.334], [2.559, 4.74, 5.18], [1.379, 4.453, 7.684], [5.938, 9.546, 10.23], [2.154, 0.723, 11.315], [1.242, 4.994, 6.132], [0.971, 6.608, 6.163], [2.602, 6.792, 9.255], [9.717, 1.84, 11.741], [8.881, 0.092, 9.561], [4.85, 1.161, 10.104], [7.042, 4.065, 9.85], [9.262, 3.897, 6.592], [3.867, 6.323, 8.421], [3.373, 9.502, 9.296], [5.434, 0.229, 7.848], [4.122, 8.143, 6.033], [1.441, 8.42, 10.644], [6.134, 4.733, 8.722], [9.126, 5.378, 7.234], [7.634, 10.082, 6.191], [3.843, 5.244, 7.227], [5.116, 0.288, 13.804], [5.548, 7.665, 20.003], [5.547, 10.388, 19.81], [10.472, 0.932, 14.67], [9.048, 7.664, 20.002], [7.3, 5.178, 21.764], [2.123, 5.057, 17.61], [7.916, 3.761, 17.56], [9.05, 10.388, 19.81], [0.297, 2.737, 21.814], [9.048, 3.885, 21.391], [9.138, 5.424, 17.707], [9.379, 2.368, 17.195], [3.797, 5.179, 21.764], [9.046, 2.414, 20.002], [3.055, 6.068, 14.598], [3.797, 7.987, 21.816], [7.297, 2.737, 21.82], [8.864, 9.813, 17.759], [1.922, 1.3, 16.35], [9.614, 6.766, 16.225], [9.049, 9.134, 21.393], [0.298, 7.986, 21.816], [0.299, 10.429, 21.767], [4.313, 7.314, 15.645], [3.597, 2.383, 16.157], [6.936, 9.058, 17.284], [5.622, 2.326, 16.932], [7.314, 6.39, 18.106], [9.154, 0.395, 16.169], [3.295, 9.0, 17.397], [0.297, 5.179, 21.764], [2.048, 3.884, 21.391], [6.169, 7.168, 16.412], [1.88, 6.803, 16.305], [3.7, 3.698, 17.825], [7.298, 10.427, 21.767], [3.768, 1.012, 18.194], [4.168, 4.956, 13.461], [9.05, 5.138, 19.807], [3.616, 6.41, 18.141], [2.049, 10.387, 19.81], [5.548, 5.139, 19.808], [5.548, 2.414, 20.004], [7.525, 1.0, 18.155], [5.548, 3.885, 21.391], [7.297, 6.55, 20.291], [9.963, 2.661, 15.342], [0.125, 3.957, 17.601], [0.064, 1.041, 18.241], [2.048, 2.413, 20.002], [9.513, 0.874, 13.006], [3.798, 2.738, 21.817], [3.798, 1.298, 20.292], [5.78, 4.11, 17.84], [7.298, 7.986, 21.818], [2.047, 5.138, 19.808], [2.048, 9.134, 21.392], [0.397, 6.409, 18.257], [5.744, 5.23, 16.323], [0.297, 6.549, 20.29], [5.549, 9.135, 21.393], [0.296, 1.298, 20.291], [2.047, 7.665, 20.0], [3.798, 10.428, 21.768], [1.039, 9.171, 12.89], [2.628, 4.318, 15.672], [1.956, 10.336, 17.72], [9.04, 8.585, 14.155], [7.297, 1.299, 20.293], [3.797, 6.55, 20.29], [5.597, 0.315, 17.529], [7.263, 8.716, 10.89], [0.277, 8.977, 17.396], [0.479, 7.41, 16.952], [8.93, 7.364, 15.042], [6.443, 9.446, 14.407], [4.633, 0.423, 15.757], [3.274, 7.524, 16.989], [4.466, 2.372, 14.034]]}, "structure_after_r2SCAN": {"cell_angstrom": [10.5, 10.5, 27.0], "elements": "O Si Si O O O Si O O O O Si O Si Si O Si Si O O O Si Si O O O O O O O O O Si O O O Si Si O O O Si O O O O Si O Si O Si O O O O Si O O Si Si O O Si Si O O Si O Si O O O Hf O O Hf O O Hf O O O Hf Hf Hf O O Hf O O Hf O O Hf O O O Hf O O O O O O Hf Hf O O O O O O O O O O O Hf Hf O O O O O O Hf Hf O O Hf O O Hf Hf Hf O O O O Hf O Hf Hf Hf Be O Be Be O O Be O", "tags": "11011110011110101111101110110111100101000000001100000110011111001001000012212211222112212211122211111112211121121222122111212212221122222111122111111111", "positions_angstrom": [[1.667, 2.696, 9.557], [2.195, 8.386, 9.241], [0.545, 3.571, 8.781], [0.617, 2.749, 11.936], [10.362, 4.556, 9.942], [8.4, 2.727, 11.673], [4.491, 3.534, 12.786], [4.433, 6.752, 5.194], [5.133, 9.379, 5.69], [8.558, 9.307, 10.346], [4.859, 5.5, 9.423], [9.565, 5.745, 10.759], [6.404, 0.834, 12.24], [8.955, 9.348, 6.83], [7.475, 8.399, 13.659], [5.259, 4.156, 5.25], [1.113, 7.758, 12.081], [6.325, 0.721, 10.672], [1.853, 0.92, 13.831], [7.524, 1.072, 9.65], [8.357, 5.226, 11.734], [8.358, 6.497, 8.084], [2.201, 10.383, 12.656], [5.995, 3.684, 12.155], [3.31, 3.126, 11.713], [4.256, 7.725, 7.631], [8.884, 6.63, 9.587], [2.104, 6.883, 13.02], [6.817, 6.023, 8.008], [7.307, 7.06, 14.762], [10.417, 6.715, 11.732], [7.07, 8.055, 12.176], [4.759, 10.271, 9.234], [9.848, 2.943, 7.807], [9.446, 10.3, 8.044], [3.724, 9.84, 12.84], [4.066, 5.213, 5.628], [1.996, 2.352, 11.129], [5.896, 3.523, 7.66], [5.955, 1.586, 5.735], [10.474, 4.151, 5.517], [6.244, 3.152, 6.114], [1.408, 8.662, 7.868], [2.59, 8.597, 5.627], [10.284, 9.016, 5.905], [8.441, 7.936, 7.404], [7.405, 3.949, 11.412], [9.976, 1.09, 10.3], [6.064, 0.06, 6.348], [7.864, 3.404, 5.928], [1.165, 8.214, 6.334], [2.559, 4.74, 5.18], [1.379, 4.453, 7.684], [5.961, 9.565, 10.2], [2.166, 0.74, 11.27], [1.242, 4.994, 6.132], [0.971, 6.608, 6.163], [2.607, 6.799, 9.259], [9.751, 1.871, 11.711], [8.898, 0.137, 9.549], [4.86, 1.174, 10.085], [7.067, 4.074, 9.837], [9.262, 3.897, 6.592], [3.867, 6.323, 8.421], [3.382, 9.501, 9.3], [5.434, 0.229, 7.848], [4.122, 8.143, 6.033], [1.433, 8.448, 10.632], [6.134, 4.733, 8.722], [9.126, 5.378, 7.234], [7.634, 10.082, 6.191], [3.843, 5.244, 7.227], [5.149, 0.302, 13.742], [5.538, 7.594, 19.928], [5.536, 10.318, 19.734], [10.509, 0.879, 14.608], [9.037, 7.594, 19.926], [7.289, 5.108, 21.689], [2.105, 5.002, 17.535], [7.911, 3.707, 17.453], [9.04, 10.317, 19.735], [0.286, 2.667, 21.739], [9.037, 3.815, 21.316], [9.122, 5.363, 17.628], [9.373, 2.31, 17.102], [3.786, 5.108, 21.689], [9.035, 2.343, 19.926], [3.036, 6.04, 14.54], [3.786, 7.916, 21.741], [7.287, 2.666, 21.744], [8.859, 9.768, 17.68], [1.909, 1.236, 16.295], [9.593, 6.721, 16.158], [9.038, 9.064, 21.318], [0.288, 7.916, 21.741], [0.288, 10.359, 21.692], [4.3, 7.28, 15.574], [3.583, 2.331, 16.088], [6.927, 9.008, 17.215], [5.615, 2.28, 16.864], [7.3, 6.32, 18.034], [9.163, 0.338, 16.087], [3.302, 8.945, 17.335], [0.286, 5.109, 21.689], [2.038, 3.814, 21.316], [6.136, 7.122, 16.366], [1.871, 6.761, 16.257], [3.688, 3.648, 17.751], [7.287, 10.357, 21.691], [3.759, 0.961, 18.12], [4.19, 4.968, 13.418], [9.039, 5.068, 19.732], [3.631, 6.354, 18.06], [2.038, 10.317, 19.734], [5.538, 5.068, 19.733], [5.538, 2.343, 19.929], [7.532, 0.944, 18.078], [5.538, 3.815, 21.316], [7.287, 6.479, 20.216], [9.97, 2.604, 15.258], [0.116, 3.904, 17.53], [0.04, 0.976, 18.167], [2.038, 2.342, 19.926], [9.564, 0.854, 12.937], [3.787, 2.667, 21.742], [3.787, 1.228, 20.217], [5.767, 4.065, 17.767], [7.288, 7.916, 21.743], [2.036, 5.068, 19.733], [2.037, 9.064, 21.317], [0.377, 6.353, 18.183], [5.735, 5.179, 16.247], [0.286, 6.478, 20.215], [5.538, 9.064, 21.318], [0.286, 1.228, 20.216], [2.037, 7.594, 19.925], [3.787, 10.358, 21.692], [1.076, 9.2, 12.887], [2.618, 4.282, 15.611], [1.947, 10.265, 17.65], [9.051, 8.517, 14.072], [7.286, 1.228, 20.218], [3.787, 6.479, 20.215], [5.584, 0.272, 17.447], [7.276, 8.74, 10.864], [0.27, 8.917, 17.325], [0.458, 7.354, 16.886], [8.904, 7.309, 14.974], [6.491, 9.481, 14.343], [4.61, 0.39, 15.684], [3.263, 7.471, 16.922], [4.495, 2.375, 13.984]]}, "run_times": ["melt and quench of 2 cells with the learned potential PET-MAD, 64 runs (152 atoms): 2,042 to 4,110 s each on 4 vCPUs (AMD EPYC, Intel Xeon).", "r²SCAN relaxation, 128 runs (152 atoms): 95 to 919 s each on 16 vCPUs (AMD EPYC, Intel Xeon).", "HSE06 single point, 4 runs (152 atoms): 384 to 696 s each on 16 vCPUs (AMD EPYC, Intel Xeon)."]}